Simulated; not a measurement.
{"formula": "TmNiGe3", "space_group": "Cmmm", "property": "orbital make-up of the electronic states", "method": {"name": "r²SCAN, with Löwdin's projections of the states", "program": "our DFT code", "known_error": "In our tests on 61 crystals, our DFT code and VASP agreed within 0.05 eV on a centre and 1 point on a share nine times in ten, but another choice of orbitals often changes a share by 10 to 60% of itself, and typically moves a centre by 0.1 eV, or by 0.3 for an early metal's d and 0.7 for a metal's p."}, "notes": ["Our DFT code projects the states on free atoms' orbitals, made orthogonal by Löwdin's method, and our own script averages over energy, so counts and shares are approximate.", "A shell's centre is the mean energy of the middle 80% of its filled states, over all its element's atoms, and its marks are the means around their 10% and 90% points. Its count includes its share of the bonds, so a formally empty shell has one too.", "Energies are from the Fermi level, and states are counted down to −12 eV, or −17 for Tm 5d, Ge 4s and Ge 4p. A shell may have gaps between its marks, so its centre is a mean and needn't be a level. Weight in a distant band can pull a mark far out, and the centre too.", "Densities of states are of both spins, and are converged to about 5%, except beside narrow peaks and in dips. Those at the Fermi level are averaged over about 0.1 eV, so beside a steep edge they take in its tail.", "The rest of the states lies in shells that aren't named, such as most elements' outer s, or in no orbital, as between the atoms. Most metals' empty p shells aren't projected on, so their neighbours' counts and shares take in part of that weight.", "The d shell of Tm is wide enough to take in part of the neighbours' states, so its weight in the filled states and at the Fermi level can be too high.", "The remaining notes are on the crystal's structure and ground state.", "Tm is calculated as trivalent, with its 4f electrons held in the core, so their moment and levels are left out. Its PAW file is pslibrary's, regenerated with an added f projector that was set by agreement with VASP."], "structure": {"cell": {"a": 4.047, "b": 21.379, "c": 4.031}, "sites": [["Tm", "4i", 0, 0.1683, 0], ["Ni", "4j", 0, 0.3889, 0.5], ["Ge", "4i", 0, 0.4426, 0], ["Ge", "4j", 0, 0.0577, 0.5], ["Ge", "4j", 0, 0.2832, 0.5]], "relaxed_in": "r²SCAN", "starting_structure": "a calculated one from the Materials Project"}, "values": {"filled_shells": {"Tm 5d": {"electrons_per_atom": 2.2, "centre_eV": -3.11, "lower_mark_eV": -9.1, "upper_mark_eV": -0.5}, "Ni 3d": {"electrons_per_atom": 8.9, "centre_eV": -2.72, "lower_mark_eV": -4.2, "upper_mark_eV": -1.3}, "Ge 4s": {"electrons_per_atom": 1.4, "centre_eV": -9.31, "lower_mark_eV": -12.0, "upper_mark_eV": -4.5}, "Ge 4p": {"electrons_per_atom": 2.8, "centre_eV": -3.92, "lower_mark_eV": -8.7, "upper_mark_eV": -1.2}}, "states_at_the_fermi_level_per_eV_per_atom": 0.24, "mean_states_per_eV_per_atom_in_ranges_from_the_fermi_level": {"−1.5 to 0 eV": 0.42, "−0.3 to 0 eV": 0.25, "0 to 0.3 eV": 0.22, "0 to 1.5 eV": 0.28}, "shares_at_the_fermi_level_percent": {"Ge 4p": 35, "Tm 5d": 33, "Ni 3d": 22, "Ge 4s": 6, "the rest": 4}, "states_at_the_fermi_level_per_eV_per_atom_of_its_element": {"Tm 5d": 0.4, "Ni 3d": 0.27, "Ge 4s": 0.023, "Ge 4p": 0.14}}, "ground_state": {"method": "r²SCAN", "program": "our DFT code", "energy_above_hull_meV_per_atom": 0, "magnetic_order_without_4f_moments": "none"}, "notes_on_the_results": {"notes": ["Within 1.5 eV of the Fermi level the density of states, per eV and atom and averaged over about 0.1 eV, is highest (0.66) at −1.30 eV. Within 1.5 eV of the Fermi level it is lowest (0.20) at +0.60 eV."]}, "run_times": {"this_property": ["Our DFT code, r²SCAN single point with density of states (10 atoms, 9×9×9 k-mesh, 4,624-point k-mesh for the density of states): 51 s on 16 vCPUs (AMD EPYC)."]}}